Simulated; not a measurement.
{"formula": "Sc2MgAu4Ga", "space_group": "R-3m", "property": "Bader charges", "method": {"name": "r²SCAN, with Bader's analysis of the density", "program": "our DFT code", "known_error": "In our tests on over 100 crystals, our DFT code's and VASP's mean charges of an element differed by 0.01 e in the median, and by about 0.3 e at most, in perchlorates, where our DFT code's match a calculation with all the electrons."}, "notes": ["Sites are numbered by element in the order of the structure's list, and are given only where an element's atoms differ by 0.05 e or more.", "A Bader charge is not an oxidation state: in a salt it's usually smaller, and in an alloy it also counts how the atoms share the space.", "Our own script averages the atoms' charges, and gives any maximum of the density on a bond between two like atoms of a non-metal or metalloid to those atoms.", "Electrons between the atoms, as in an electride, count as an atom's unless the density has a maximum there.", "The values leave out spin–orbit coupling."], "structure": {"cell": {"a": 4.666, "c": 22.966}, "sites": [["Sc", "6c", 0, 0, 0.2472], ["Mg", "3a", 0, 0, 0], ["Au", "6c", 0, 0, 0.1222], ["Au", "6c", 0, 0, 0.3726], ["Ga", "3b", 0, 0, 0.5]], "relaxed_in": "r²SCAN", "starting_structure": "a calculated one from the Alexandria database"}, "values": {"mean_charges_e": {"Sc": 1.67, "Mg": 1.61, "Au": -1.31, "Ga": 0.28}, "charges_of_unlike_sites_e": {"Au1": -1.24, "Au2": -1.37}, "mean_basin_volumes_Å3": {"Sc": 10.5, "Mg": 5.7, "Au": 25.5, "Ga": 15.7}}, "ground_state": {"method": "r²SCAN", "program": "our DFT code", "energy_above_hull_meV_per_atom": 70, "magnetic_order": "none"}, "run_times": {"this_property": ["Our DFT code, r²SCAN single point with Bader charges (8 atoms, 784 k-points): 27 s on 4 vCPUs (AMD EPYC)."]}}